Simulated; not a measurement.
{"formula": "VCrIr6", "space_group": "P-6m2", "property": "magnetocrystalline anisotropy and orbital moments", "method": {"name": "r²SCAN with spin–orbit coupling, in the projected form, by second variation, summed by tetrahedra", "program": "dft", "known_error": "On 20 ferromagnetic metals in our tests, given their measured structures and orders, it had the measured easy direction for 16 and the anisotropy constant within a factor of two for 10, but another order can reverse its sign. r²SCAN has no unique form for spins that can tilt. On 60 random magnets with small cells, in the DFT code but with smearing, older PAW data and coarser k-meshes, the spin–orbit part in its multicollinear form, which we trust less, differed from the projected form's by a median of 21%, and had the other sign for 6. In the projected form, second variation came within 10% of self-consistent runs for 56 of the 58 of those that had both."}, "notes": ["In the calculated order, spins are opposed in all of the Cr–Cr pairs at 4.31 Å and in none at 5.42 Å. The real crystal's pattern can be another.", "With so heavy an element, second variation can be a third off a self-consistent result.", "The anisotropy is for 0 K, and includes the dipolar energy. We haven't tested the orbital moments against measurements.", "An element's sites are numbered as they come in the structure.", "The remaining notes are on the crystal's structure and ground state.", "r²SCAN puts the magnetic metals Cr, Fe and Co too low in energy beside many of their compounds, so one that has been made can seem unstable, most of all where that element is among its competing phases.", "r²SCAN can give a metal moments that are too large, or that the real one lacks, and can choose the wrong order."], "structure": {"cell": {"a": 5.422, "c": 4.314}, "sites": [["V", "1a", 0, 0, 0], ["Cr", "1d", "1/3", "2/3", 0.5], ["Ir", "3j", 0.4975, 0.5025, 0], ["Ir", "3k", 0.8339, 0.1661, 0.5]], "relaxed_in": "r²SCAN", "starting_structure": "a calculated one from the Open Quantum Materials Database"}, "values": {"anisotropy_constant_MJ_per_m3": 4.11, "anisotropy_energy_meV_per_magnetic_atom": 2.8, "easy_axis": "c", "direction_is_clear_of_the_k_point_error": true, "orbital_moments_μB": {"spins along c": {"Cr": 0.084, "Ir2": 0.026}, "spins along a": {"Cr": 0.071, "Ir2": 0.02}}}, "ground_state": {"method": "r²SCAN", "program": "dft", "energy_above_hull_meV_per_atom": 25, "magnetic_order": "antiferromagnetic"}, "notes_on_the_results": {"notes": ["Spin–orbit coupling is added to the collinear state by second variation. In r²SCAN the spin moments within atomic spheres are Cr ±1.93, Ir2 ±0.05 μB.", "The easy axis is c. Spins at right angles to it, along a, cost 2.82 meV per magnetic atom more, so K = 4.11 MJ/m³, to within about 0.25 from the k-points and how they are summed.", "In meV per magnetic atom, the energy along a less that along c is made of +2.48 from spin–orbit coupling in second variation with smearing, +0.35 from removing the smearing and −0.01 from the dipolar fields between the atoms (without a sample's shape). Half the change in each element's spin–orbit energy is V +0.04, Cr −0.33, Ir +2.93. That splits what two elements cause together equally between them, and would add up to the first part if second order were exact.", "Orbital moments are means over a site's atoms, projected on orthogonalised (Löwdin) atomic orbitals, in second variation, and positive where parallel to the atom's spin.", "The dipolar part is summed over the spin density of the run without spin–orbit coupling. It leaves out each atom's field on itself, taking an atom to be all the points that lie nearest to it.", "In its projected form, r²SCAN sees the spin density only along the direction that is being tested, so a tilt of the spins away from that direction has no exchange field.", "The finest k-mesh has 6,615 points. The directions' energies are summed on it by tetrahedra, which have no smearing but converge more slowly with the k-mesh. The density, the spin and orbital moments and the elements' shares have a Gaussian smearing of 0.1 eV. The PAW data and the cutoff, of 627 eV, are the defaults of the DFT code."]}, "run_times": {"this_property": ["r²SCAN single point (16 atoms, 245 k-points, spin-polarised): 71 s on 8 vCPUs (Intel Xeon).", "NumPy and SciPy, dipolar sum over the spin density: 13 s on 8 vCPUs (Intel Xeon).", "r²SCAN single point with force-theorem magnetic anisotropy, continued from the converged state, 2 runs (16 atoms, 245 k-points, spin-polarised): 13 min (1,960-point k-mesh for the non-self-consistent bands) and 30 min (6,615-point k-mesh for the non-self-consistent bands) on 8 vCPUs (Intel Xeon).", "Together these used 5.9 vCPU-hours."]}}